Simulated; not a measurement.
{"series": "Permittivity and gap: perovskite CaTiO₃ with 1 M for Ca and 1 Al for Ti in 8 formula units, with its cations in a quasi-random order, stress-free", "what_changes": "M", "about": "These values are gathered from the members' own records, and the series may have further members that aren't given here. A pair of members is compared in the methods that have both. The methods disagree on it if two put it in opposite orders, each by more than any stated margin, and it's otherwise too close to tell if one is within that margin. Signs are counted likewise. A percentage is null where the mean size is within the margin. Agreement between methods doesn't show that they're right.", "quantities": [{"quantity": "1000 over the mean static permittivity", "methods_and_checks": ["DFT in VASP at 0 K, in small ordered cells, from structures that the learned potential PET-MAD proposed. Each functional has its own relaxations. A ferroelectric cell's permittivity is that of one frozen domain. So a dopant or strain that makes it more polar can lower it here, and yet raise it at room temperature, by bringing the Curie point nearer. No such permittivity has a check against measurements. Of the checks against measurements that bear on such cells, r²SCAN+rVV10 passed 2 and missed 3, as the members' records say. It missed the check of changes with doping and alloying. A doped cell is one arrangement in one shape of cell, either of which can decide the sign of a change. Undoped CaTiO₃'s permittivity in r²SCAN+rVV10 is about 290 to 590 along its axes, against a measured 170 at room temperature (quoted by Železný and others)."], "members": [{"member": "La", "note": "By formal charges, its ions' shifts give a polarisation in µC/cm² of 1.9 in r²SCAN+rVV10, 3.1 in PBEsol and 0.9 in the LDA. Its own record lists a doubt.", "r²SCAN+rVV10": 4.0, "PBEsol": 3.6, "LDA": 7.4}, {"member": "Nd", "note": "By formal charges, its ions' shifts give a polarisation in µC/cm² of 3.8 in r²SCAN+rVV10, 4.7 in PBEsol and 2.7 in the LDA. Its own record lists a doubt.", "r²SCAN+rVV10": 6.5, "PBEsol": 5.4, "LDA": 9.2}, {"member": "Y", "note": "By formal charges, its ions' shifts give a polarisation in µC/cm² of 5.8 in r²SCAN+rVV10, 6.4 in PBEsol and 4.6 in the LDA. Its own record lists a doubt.", "r²SCAN+rVV10": 8.3, "PBEsol": 7.4, "LDA": 10.4}], "agreement": {"margin": 0.3, "all methods": {"on_each_member's_sign": {"agree": 3, "disagree": 0}, "on_each_pair's_order": {"agree": 3, "disagree": 0}}, "PBEsol against r²SCAN+rVV10": {"on_each_member's_sign": {"agree": 3, "disagree": 0}, "on_each_pair's_order": {"agree": 3, "disagree": 0}, "mean_difference": -0.8, "mean_absolute_difference_as_percent_of_the_mean_size": 12.8, "mean_absolute_difference_in_changes_between_members_as_percent_of_their_mean_size": 16.3}, "LDA against r²SCAN+rVV10": {"on_each_member's_sign": {"agree": 3, "disagree": 0}, "on_each_pair's_order": {"agree": 3, "disagree": 0}, "mean_difference": 2.73, "mean_absolute_difference_as_percent_of_the_mean_size": 43.6, "mean_absolute_difference_in_changes_between_members_as_percent_of_their_mean_size": 30.2}}}, {"quantity": "the permittivity between fields of ±1 MV/cm along the most polarisable axis", "methods_and_checks": ["DFT in VASP at 0 K, in small ordered cells, from structures that the learned potential PET-MAD proposed. Each functional has its own relaxations. Of the checks against measurements that bear on such cells, r²SCAN+rVV10 passed none and missed 1, as the members' records say. A doped cell is one arrangement in one shape of cell, either of which can decide the sign of a change."], "members": [{"member": "La", "note": "Its own record lists a doubt.", "r²SCAN+rVV10": 137.0, "PBEsol": 149.0, "LDA": 111.0}, {"member": "Nd", "note": "Its own record lists a doubt.", "r²SCAN+rVV10": 124.0, "PBEsol": 135.0, "LDA": 99.8}, {"member": "Y", "note": "Its own record lists a doubt.", "r²SCAN+rVV10": 103.0, "PBEsol": 112.0, "LDA": 83.8}], "agreement": {"margin": 3.3, "all methods": {"on_each_member's_sign": {"agree": 3, "disagree": 0}, "on_each_pair's_order": {"agree": 3, "disagree": 0}}, "PBEsol against r²SCAN+rVV10": {"on_each_member's_sign": {"agree": 3, "disagree": 0}, "on_each_pair's_order": {"agree": 3, "disagree": 0}, "mean_difference": 10.7, "mean_absolute_difference_as_percent_of_the_mean_size": 8.8, "mean_absolute_difference_in_changes_between_members_as_percent_of_their_mean_size": 8.8}, "LDA against r²SCAN+rVV10": {"on_each_member's_sign": {"agree": 3, "disagree": 0}, "on_each_pair's_order": {"agree": 3, "disagree": 0}, "mean_difference": -23.1, "mean_absolute_difference_as_percent_of_the_mean_size": 19.1, "mean_absolute_difference_in_changes_between_members_as_percent_of_their_mean_size": 20.0}}}, {"quantity": "the gap, in eV", "methods_and_checks": ["DFT in VASP at 0 K, in small ordered cells, from structures that the learned potential PET-MAD proposed. Each functional has its own relaxations, but for the hybrids and any G₀W₀, which are on the r²SCAN+rVV10 structures. Of the checks against measurements that bear on such cells, HSE06 passed 1 and missed none, as the members' records say. A doped cell is one arrangement in one shape of cell, either of which can decide the sign of a change."], "members": [{"member": "La", "note": "Its own record lists a doubt.", "r²SCAN+rVV10": 2.68, "PBEsol": 2.33, "LDA": 2.32, "HSE06": 3.83, "dielectric-dependent hybrid": 3.82}, {"member": "Nd", "note": "Its own record lists a doubt.", "r²SCAN+rVV10": 2.76, "PBEsol": 2.4, "LDA": 2.39, "HSE06": 3.92, "dielectric-dependent hybrid": 3.92}, {"member": "Y", "note": "Its own record lists a doubt.", "r²SCAN+rVV10": 2.86, "PBEsol": 2.5, "LDA": 2.48, "HSE06": 4.04, "dielectric-dependent hybrid": 4.04}], "agreement": {"margin": 0.02, "all methods": {"on_each_member's_sign": {"agree": 3, "disagree": 0}, "on_each_pair's_order": {"agree": 3, "disagree": 0}}, "PBEsol against r²SCAN+rVV10": {"on_each_member's_sign": {"agree": 3, "disagree": 0}, "on_each_pair's_order": {"agree": 3, "disagree": 0}, "mean_difference": -0.357, "mean_absolute_difference_as_percent_of_the_mean_size": 12.9, "mean_absolute_difference_in_changes_between_members_as_percent_of_their_mean_size": 5.6}, "LDA against r²SCAN+rVV10": {"on_each_member's_sign": {"agree": 3, "disagree": 0}, "on_each_pair's_order": {"agree": 3, "disagree": 0}, "mean_difference": -0.37, "mean_absolute_difference_as_percent_of_the_mean_size": 13.4, "mean_absolute_difference_in_changes_between_members_as_percent_of_their_mean_size": 11.1}, "HSE06 against r²SCAN+rVV10": {"on_each_member's_sign": {"agree": 3, "disagree": 0}, "on_each_pair's_order": {"agree": 3, "disagree": 0}, "mean_difference": 1.16, "mean_absolute_difference_as_percent_of_the_mean_size": 42.0, "mean_absolute_difference_in_changes_between_members_as_percent_of_their_mean_size": 16.7}, "dielectric-dependent hybrid against r²SCAN+rVV10": {"on_each_member's_sign": {"agree": 3, "disagree": 0}, "on_each_pair's_order": {"agree": 3, "disagree": 0}, "mean_difference": 1.16, "mean_absolute_difference_as_percent_of_the_mean_size": 41.9, "mean_absolute_difference_in_changes_between_members_as_percent_of_their_mean_size": 22.2}}}]}